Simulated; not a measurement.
{"film": "amorphous In–Ga–Zn oxide (In:Ga:Zn = 1:2:1)", "defect": "one added H", "method": "Plane-wave PAW DFT in VASP 6.6.1, with the potentials In_d, Ga_d_GW, Zn, O and H, at 450 eV, in a periodic amorphous cell of about 72 metal atoms, made self-consistent at the one k-point (¼, ¼, ¼). Each run begins with a rough one in PBEsol, which in a charged cell gives a BRMIX warning, as it starts from neutral atoms. Every run is a single point at a structure that r²SCAN relaxed in our DFT code, in a cell that a learned potential had quenched. A defect's structure is a minimum from a search about one site. It needn't be the lowest there, nor its charge the stable one. The cell has one defect for about 100 O, and a uniform background cancels any charge. Its O are matched to the perfect film's by the least movement, which also names any vacant site, and a distance from the defect is from the nearest of that site and its H. r²SCAN and LAK are meta-GGAs, and HSE06 is a screened hybrid. A quadrupole coupling, as NMR sees it, is C_Q = eQV_zz/h, where V_zz is the largest principal value in size of the electric field gradient at the nucleus, with the atoms at rest and no spin. η is that tensor's asymmetry, from 0 to 1, and near 1 the sign of C_Q means little. Q is 2.85783 for ²H, −25.58 for ¹⁷O, 772 for ¹¹⁵In, 107 for ⁷¹Ga and 122 for ⁶⁷Zn, in mb (Pyykkö, Mol. Phys. 116, 1328, 2018), the last good to 8%. The cores are frozen, so their polarisation is left out. The atoms described are any H, any hydroxyl's O, the nearest metal to any H on metal and, where electrons are trapped, the nearby metal or pair of metals whose spheres gain most s electrons in r²SCAN. Beside an H, those must also match the metals that hold the electrons in our DFT code. If that leaves no O or no metal, the most changed one is added, which is that within 4 Å whose 1s level the defect moves most, up or down. In, Ga and Zn count as bonded to O within 2.65, 2.35 and 2.5 Å, and to H within 2.45, 2.2 and 2.25, and H to O within 1.3.", "film's_making": "The film is modelled by 8 cubic, periodic and stoichiometric cells of 171 atoms, with no surface and no hydrogen of their own. A learned potential cooled each from a melt, at 10 K/ps from 1,900 to 700 K, at no pressure. r²SCAN relaxed the cells to zero pressure, though a cube keeps a shear stress of about 1 GPa, and aged them: it put a vacancy (neutral, and +2) or a proton at each O, or a hydride beside each metal atom, relaxed, undid that and relaxed again, and kept any form that was over 0.04 eV lower with no O–O or metal–metal bond. A wider search can still find lower ones. A sputtered or ALD film isn't made so, and its structure may differ.", "known_errors": "Against PySCF's r²SCAN with all electrons in 11 small molecules, the gradients at In, Ga and Zn were on average 10 to 12% too small with the usual potentials, and 2 to 4% with semicore ones, which free the next s and p shells. With either they were about 4% too small at O, and 3% too large at H. In four cells of amorphous InGaZnO₄, semicore potentials raised In's by 10%, Ga's by 9% and Zn's by 4%. No value here is corrected for that. In five defects' cells with the usual potentials, a cutoff of 600 eV or four k-points moved an element's in r²SCAN by under 1% on average. No larger cell was tried, and no second code has repeated a film.", "lab_check": "Against seven measured couplings of Zn, Ga and O in crystalline oxides and hydroxides, r²SCAN's median miss was 20%, which misses our bar of 15%, LAK's 20% and HSE06's 18%. r²SCAN's were 20 to 26% too small at three Ga, 43% at the one Zn, and up to 17% too large at three O. With semicore potentials, which we tried afterwards, its median miss was 18%. We found none at In or H, or in a film.", "series": "Quadrupole couplings: added H atoms in amorphous In–Ga–Zn oxide (In:Ga:Zn = 1:2:1)", "cell": {"name": "cell 5, site 163", "atoms_with_no_defect": "In18 Ga36 Zn18 O99", "side_Å": 13.03, "film's_density_g/cm³": 5.66}, "charge": "−1", "hydrogen_is": "a hydroxyl", "atoms_within_4_Å_of_the_defect_or_described_below,_by_their_numbers_in_this_cell,_xyz_in_Å": "H 171: 0.00 0.00 0.00; O 145: 0.92 0.28 -0.20; O 114: -1.70 0.03 0.86; Zn 68: 1.62 -1.36 -0.98; Zn 61: 1.34 1.52 1.24; O 166: 0.27 -2.41 -0.06; Ga 42: -1.78 1.85 0.62; O 163: -0.19 2.67 0.92; Zn 57: -0.98 -0.51 2.61; O 115: 0.76 -1.26 2.44; Ga 39: -1.20 -2.64 -1.13; O 160: -1.78 -1.30 -2.26; O 113: -2.09 2.30 -1.25; O 111: 0.49 1.67 -2.93; In 12: 2.20 2.04 -1.68; Ga 19: 0.83 -2.93 1.62; O 132: 1.44 -1.23 -2.93; Ga 38: -3.18 -1.18 0.99; O 102: -2.62 -2.73 0.02; O 170: 1.83 1.13 3.15; O 74: 3.75 -0.60 0.96; Zn 58: 3.94 0.85 -0.28", "about_this_form": ["The perfect film here is a lower form of the cell, to which the search for this defect led.", "Its H is bonded as at charge +1, and metals nearby trap the two further electrons. Except in Ga-rich films with no In, such forms nearly always lie over their site's form at +1 in HSE06, even with the Fermi level at the conduction edge."], "nuclei": [{"nucleus": "²H of atom 171", "is": "a hydroxyl's H", "neighbours_(and_how_many_O_each_metal_has)": "nearest O at 0.979 and 1.91 Å; its O has Zn at 1.95 Å (4 O), Zn at 1.95 Å (4 O), In at 2.64 Å (4 O)", "C_Q_MHz": {"r²SCAN": 0.251, "LAK": 0.249, "HSE06": 0.252}, "η": {"r²SCAN": 0.1, "LAK": 0.1, "HSE06": 0.1}}, {"nucleus": "¹⁷O of atom 145", "is": "a hydroxyl's O", "neighbours_(and_how_many_O_each_metal_has)": "Zn at 1.95 Å (4 O), Zn at 1.95 Å (4 O), In at 2.64 Å (4 O); H at 0.979 Å", "from_the_defect_Å": 0.98, "in_the_perfect_film": "Zn at 1.97 Å (4 O), Zn at 1.98 Å (4 O), Zn at 2.01 Å (5 O), In at 2.11 Å (5 O)", "moved_from_there_Å": 1.47, "in_the_perfect_film_in_r²SCAN": {"C_Q_MHz": 2.88, "η": 0.54}, "C_Q_MHz": {"r²SCAN": 5.94, "LAK": 5.81, "HSE06": 6.06}, "η": {"r²SCAN": 0.8, "LAK": 0.92, "HSE06": 0.79}}, {"nucleus": "¹¹⁵In of atom 12", "is": "a metal with a share of the trapped electrons", "neighbours": "O at 2.06, 2.15, 2.33 and 2.64 Å; nearest metal Zn at 2.53 Å", "from_the_defect_Å": 3.44, "in_the_perfect_film": "O at 2.09, 2.11, 2.13, 2.18 and 2.19 Å; nearest metal Zn at 3.12 Å", "moved_from_there_Å": 0.91, "s_electrons_gained_in_r²SCAN": 0.21, "in_the_perfect_film_in_r²SCAN": {"C_Q_MHz": 186, "η": 0.26}, "C_Q_MHz": {"r²SCAN": -386, "LAK": -394, "HSE06": -411}, "η": {"r²SCAN": 0.95, "LAK": 0.91, "HSE06": 0.92}}, {"nucleus": "⁶⁷Zn of atom 58", "is": "a metal with a share of the trapped electrons", "neighbours": "O at 1.92, 2.07 and 2.34 Å; nearest metal In at 2.53 Å", "from_the_defect_Å": 4.04, "in_the_perfect_film": "O at 1.94, 1.98, 2.01 and 2.12 Å; nearest metal Zn at 2.88 Å", "moved_from_there_Å": 0.78, "s_electrons_gained_in_r²SCAN": 0.09, "in_the_perfect_film_in_r²SCAN": {"C_Q_MHz": 30.8, "η": 0.71}, "C_Q_MHz": {"r²SCAN": 30.1, "LAK": 30.9, "HSE06": 30.6}, "η": {"r²SCAN": 0.85, "LAK": 0.85, "HSE06": 0.88}}], "other_atoms_within_4_Å": {"columns": "the atom (and its neighbours), its distance from the defect in Å, C_Q in MHz in the perfect film in r²SCAN, the same here in r²SCAN, LAK and HSE06, and η here in r²SCAN", "rows": ["O 114 (Ga2Zn) 1.91 4.26 -3.97 -3.77 -4.14 0.73", "Zn 68 (4 O) 2.33 19.0 27.3 27.7 27.5 0.41", "Zn 61 (4 O, was 5 O) 2.38 22.3 -17.3 -17.6 -17.8 0.92", "O 166 (Ga2Zn) 2.42 6.34 6.11 5.79 6.27 0.75", "Ga 42 (4 O) 2.64 -19.2 -17.3 -17.2 -18.0 0.69", "O 163 (GaZn2, was InGaZn) 2.83 4.47 5.40 5.06 5.55 0.21", "Zn 57 (4 O) 2.83 24.4 20.2 20.6 20.7 0.30", "O 115 (Ga2Zn, was Ga2Zn2) 2.85 -2.04 5.32 4.96 5.47 0.28", "Ga 39 (4 O) 3.11 -10.5 11.3 11.2 11.6 0.92", "O 160 (InGa2) 3.16 4.67 4.48 4.16 4.70 0.46", "O 113 (Ga3) 3.35 4.99 5.77 5.38 6.01 0.69", "O 111 (InGa2) 3.41 5.85 6.07 5.64 6.31 0.59", "Ga 19 (4 O, was 5 O) 3.45 12.0 8.7 9.0 9.0 0.56", "O 132 (Ga2Zn) 3.49 -3.97 4.06 3.74 4.26 0.89", "Ga 38 (5 O) 3.54 18.9 19.6 19.6 20.2 0.50", "O 102 (Ga3) 3.79 4.29 4.41 4.15 4.56 0.14", "O 170 (Ga2Zn2) 3.81 -1.95 2.16 2.06 2.25 0.96", "O 74 (InGaZn, was InGaZn2) 3.92 2.07 4.40 4.14 4.56 0.38"]}, "run_times": ["r²SCAN ground state, with core levels and field gradients, in VASP, 2 runs (171 to 172 atoms): 589 to 991 s each on 16 vCPUs (AMD EPYC, Intel Xeon).", "LAK ground state, with core levels and field gradients, in VASP (172 atoms): 814 s on 16 vCPUs (Intel Xeon).", "HSE06 ground state, with core levels and field gradients, in VASP (172 atoms): 4,403 s on 16 vCPUs (AMD EPYC)."]}